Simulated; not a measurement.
{"formula": "SnGeTe2", "space_group": "Pm", "property": "effective masses", "method": {"name": "r²SCAN+rVV10 without spin–orbit coupling or phonons, as the bare bands' conductivity masses, averaged over each edge's carriers at 300 K", "program": "The DFT code and BoltzTraP2 26.3.1"}, "notes": ["A carrier's mass is the harmonic mean over directions.", "The distance to the next band is the least at one k-point, among the states within 0.1 eV of the edge.", "Spin–orbit coupling on its heavy atoms can change the masses markedly.", "Coordinates of k are in the reciprocal axes of the conventional cell.", "The remaining notes are on the crystal's structure and ground state.", "With spin–orbit coupling a gap in r²SCAN+rVV10 is usually too narrow, so it needn't be nearer the real one than the gap without."], "caution": "Some of these results are doubtful; see the notes after them.", "structure": {"cell": {"a": 4.478, "b": 4.32, "c": 6.234, "beta": 92.43}, "sites": [["Sn", "1a", 0, 0, 0], ["Ge", "1b", 0.4589, 0.5, 0.5198], ["Te", "1a", 0.0429, 0, 0.4858], ["Te", "1b", 0.5253, 0.5, 0.9706]], "relaxed_in": "r²SCAN+rVV10", "starting_structure": "an ordered model of a disordered alloy, made by putting other elements into a structure from the Materials Project or the Crystallography Open Database and relaxing it with the learned potential PET-OMat"}, "values": {"electron_mass_mₑ": 0.2, "electron_masses_by_direction_mₑ": {"at 2° from the normal to the bc plane": 0.14, "along b": 0.18, "at 2° from c": 0.36}, "electron_density_of_states_mass_mₑ": 0.2, "effective_density_of_conduction_states_at_300_K_per_cm3": 2.2e+18, "conduction_bottom_at": "zone-boundary point k = (0, 0.5, 0.5)", "distance_to_the_next_conduction_band_eV": 0.12, "hole_mass_mₑ": 0.1, "hole_masses_by_direction_mₑ": {"at 17° from a": 0.057, "at 17° from the normal to the ab plane": 0.13, "along b": 0.21}, "hole_density_of_states_mass_mₑ": 0.11, "effective_density_of_valence_states_at_300_K_per_cm3": 8.8e+17, "valence_top_at": "zone-boundary point k = (0, 0.5, 0.5)", "distance_to_the_next_valence_band_eV": 0.79}, "ground_state": {"method": "r²SCAN+rVV10", "program": "dft", "energy_above_hull_meV_per_atom": 34, "magnetic_order": "none"}, "notes_on_the_results": {"notes": ["Spin–orbit coupling may invert these bands, which would make these masses false.", "The remaining notes are on the crystal's structure and ground state.", "In r²SCAN+rVV10, a gap as narrow as this crystal's is often half the real one, or less."], "on_the_method": {"known_error": "Spin–orbit coupling takes much of this crystal's gap, so these masses can be far off, which our tests don't cover."}}, "run_times": {"this_property": ["r²SCAN+rVV10 single point with band energies (4 atoms, 200 k-points, bands at 124 k-points): 11 s on 4 vCPUs (AMD EPYC).", "r²SCAN+rVV10 single point with band energies, 4 runs (4 atoms, 200 k-points): from 5 s (bands at 265 k-points) to 7 s (bands at 320 k-points) on 16 vCPUs (AMD EPYC), summing to 25 s.", "BoltzTraP2, band interpolation and Boltzmann transport (4 atoms, 4 bands, 632 irreducible k-points): 12 s on 4 vCPUs (AMD EPYC).", "Together these used 8.2 vCPU-minutes."]}}